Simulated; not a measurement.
{"formula": "BaTi4O9", "space_group": "Pmmn", "property": "relaxed structure and ground state", "method": {"name": "PBEsol", "program": "dft", "in_general": "The crystal is relaxed with density functional theory in a plane-wave PAW code, using PBEsol, a GGA functional, with spin. DFT starts from a learned potential's guess (PET-MAD or PET-OMat) where that lies near the starting structure, and from the starting structure too where the guess goes far. A few collinear magnetic orders are tried wherever a moment survives, and the relaxation keeps the starting symmetry unless such an order lowers it. All this is at 0 K, for perfectly ordered crystals, without zero-point energy, spin–orbit coupling, a Hubbard U or long-range dispersion forces."}, "values": {"volume_Å3_per_atom": 12.31, "density_g_per_cm3": 4.56, "formation_energy_eV_per_atom": -3.165, "band_gap_eV": 2.86, "least_direct_gap_eV": 3.07, "magnetic_order": "none"}, "structure": {"origin_choice": 2, "cell": {"a": 3.771, "b": 14.51, "c": 6.298}, "sites": [["Ba", "2a", 0.25, 0.25, 0.215], ["Ti", "4e", 0.25, 0.5383, 0.6933], ["Ti", "4e", 0.25, 0.6282, 0.2466], ["O", "2b", 0.25, 0.75, 0.1589], ["O", "4e", 0.25, 0.0105, 0.35], ["O", "4e", 0.25, 0.0993, 0.7588], ["O", "4e", 0.25, 0.5956, 0.9383], ["O", "4e", 0.25, 0.6521, 0.5437]], "relaxed_in": "PBEsol", "starting_structure": "a calculated one from the Materials Project", "before_relaxation": {"space_group": "Pmmn", "origin_choice": 2, "cell": {"a": 3.797, "b": 14.599, "c": 6.331}, "sites": [["Ba", "2a", 0.25, 0.25, 0.2123], ["Ti", "4e", 0.25, 0.5378, 0.6934], ["Ti", "4e", 0.25, 0.628, 0.2461], ["O", "2b", 0.25, 0.75, 0.1608], ["O", "4e", 0.25, 0.0104, 0.3493], ["O", "4e", 0.25, 0.0991, 0.7593], ["O", "4e", 0.25, 0.5957, 0.9381], ["O", "4e", 0.25, 0.6509, 0.5425]]}}, "notes_on_the_results": {"notes": ["Relaxed BaTi₄O₉: space group Pmmn, 28 atoms in the primitive cell, 12.31 Å³ per atom, 4.56 g/cm³", "Neighbours: Ba has 10 O (4 at 2.81, 2 at 3.02 and 4 at 3.08 Å) [4 more O at 3.58 to 3.61 Å]. Ti1 and Ti2 have 6 O at 1.75 to 2.27 Å [TiO₆ octahedron, uneven bonds, angles 78 to 107°]. O1 has 2 Ti at 1.85 Å (145° apart) and 2 Ba at 3.02 Å. O2 has 4 Ti (2 at 1.95, 1 at 2.12 and 1 at 2.27 Å). O3 has 3 Ti (2 at 1.93 and 1 at 2.04 Å). O4 has 2 Ti at 1.75 and 2.00 Å (165° apart) and 2 Ba at 3.08 Å. O5 has 2 Ti at 1.90 Å (109° apart) and 2 Ba at 2.81 Å. The shortest Ti–Ti distance is 3.09 Å, Ba–Ti 3.65 Å and Ba–Ba 3.77 Å.", "Formation energy: −3.165 eV per atom, from bcc Ba (space group Im-3m), ω-Ti (space group P6/mmm; PBEsol puts this form 14 meV per atom lower than hcp Ti) and O₂ molecules.", "Magnetism: no moments survive from a start with parallel spins.", "Band gap (PBEsol): 2.86 eV, indirect, from the zone-boundary point k = (0.5, 0.5, 0.5) to Γ. The least direct gap is 3.07 eV, at Γ. Here k is in the reciprocal axes of the conventional cell."]}, "run_times": {"this_calculation": ["PBEsol single point, 2 runs (28 atoms): 15 s (24 k-points, spin-polarised) and 20 s (112 k-points) on 4 vCPUs (AMD EPYC).", "PBEsol relaxation (28 atoms, 24 k-points, 8 steps): 20 s on 4 vCPUs (AMD EPYC).", "PBEsol single point with band energies (28 atoms, 24 k-points, bands at 57 k-points): 18 s on 16 vCPUs (AMD EPYC).", "PBEsol single point with band energies (28 atoms, 24 k-points, bands at 15 k-points): 10 s on 4 vCPUs (AMD EPYC).", "Together these used 9.1 vCPU-minutes."]}}